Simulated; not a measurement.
{"formula": "Be2GeSiAs4", "space_group": "I-4", "property": "point defect", "of": {"defect": "Li on Be's site", "site": ["Be", "2c", 0, 0.5, 0.25]}, "method": {"name": "DD-RSH-CAM supercell at one k-point, with the atoms held where r²SCAN left them after a search in PBEsol, and corrected for its size", "program": "VASP 6.6.1, with our DFT code for the band gap and the permittivities, our DFT code for the step to the valence-band top, and pydefect 0.10.1 for the correction", "known_error": "Four deep acceptors' levels were 0.4 to 1.2 eV deeper than measured. Any check of this hybrid's levels against measurement, here or in the notes, used r²SCAN's step from the supercell's highest filled level to the valence-band top. None was repeated with the hybrid's own step, which is used here. That step is calculated in our DFT code, and is taken to be the same in VASP."}, "notes": ["Charges from +1 to −1 were calculated, in a supercell of 48 atoms whose images lie 10.0 Å apart. There, at one mean-value k-point, away from Γ, VASP relaxed nine defect structures with PBEsol, and then, with r²SCAN, the best at each charge that the defect held. A relaxation stops, often at its first step in the second functional, once it is predicted to gain under 4 meV more in the first or 8 meV in the second, and that gain is counted. One that runs out of steps may have up to 50 meV left. The size correction (after Kumagai and Oba) uses a static permittivity of 11.3 to 11.6 by axis. Of two sites it is on the one that is lowest at a charge of −1, by 0.07 eV in PBEsol. Its other charges were started only there, and on another site its levels may differ.", "Only the nearest neighbours are listed, so longer bonds may be left out.", "A shallow level's depth isn't the hybrid's own, since the model takes its mass and permittivity from the study in r²SCAN."], "structure": {"cell": {"a": 5.367, "c": 10.745}, "sites": [["Be", "2a", 0, 0, 0], ["Be", "2c", 0, 0.5, 0.25], ["Ge", "2b", 0, 0, 0.5], ["Si", "2d", 0, 0.5, 0.75], ["As", "8g", 0.2274, 0.2441, 0.1273]], "relaxed_in": "r²SCAN", "starting_structure": "a calculated one from the Open Quantum Materials Database"}, "values": {"host_band_gap_eV": 1.29, "stable_charges": [0, -1], "transition_levels": [{"charges": "0/-1", "above_valence_band_eV": 0.04, "below_conduction_band_eV": 1.25, "kind": "shallow acceptor"}]}, "ground_state": {"method": "r²SCAN", "program": "our DFT code", "energy_above_hull_meV_per_atom": 0, "magnetic_order": "none"}, "notes_on_the_results": {"notes": ["VASP then ran DD-RSH-CAM on two of the defect's structures and on the perfect cell, with the atoms held. Those are the states that were stable in r²SCAN or might become so, and the hybrid hasn't tested any other charge. The valence-band top is the perfect cell's highest level, moved by DD-RSH-CAM's own step from its k-point to the true top, and the gap of 1.3 eV is DD-RSH-CAM's by our DFT code. The step from the perfect cell's highest filled level to the valence-band top is 0.62 eV, by two DD-RSH-CAM runs in our DFT code on r²SCAN's structures: the perfect supercell at its one k-point, and the crystal's own cell on a k-mesh. Having only one k-point shifts that level, usually downwards through the exact exchange, and counting the step from it cancels that error. DD-RSH-CAM's share of exact exchange falls from 100% at short range to 10% at long range, which is the inverse of the crystal's electronic permittivity, and is half way between at 0.4 Å.", "As the Fermi level rises through the gap, the defect's charge goes from 0 to −1. (0/−1) is shallow: no deeper state of its hole was found, and a hydrogen-like model with a calculated band mass of 0.41 free-electron masses binds it by roughly 0.042 eV. No positive state was found to be stable in the gap.", "Counting from the valence-band top, the study from r²SCAN's energies, in HSE06's gap of 1.3 eV, has (0/−1) shallow, about 0.042 eV from the valence-band top by a hydrogen-like model.", "At a charge of −1, it has 4 As at 2.38 Å, where Be had 4 As at 2.26 Å.", "The remaining notes are on the crystal's structure and ground state.", "At its size, the gap in r²SCAN is typically 20 to 40% too narrow, by our tests, and can be under half the real one."]}, "run_times": {"this_property": ["Our DFT code, r²SCAN DFPT permittivity and Born charges with their ground state (8 atoms, 128 k-points, 432-point k-mesh for the density and further k-points of its own for the field's response): 68 s on 16 vCPUs (AMD EPYC).", "Our DFT code, RPA@r²SCAN dielectric matrix at one q-point with its ground state (8 atoms, 4 k-points, 646 empty bands, 150 eV screening cutoff): 13 s on 16 vCPUs (AMD EPYC).", "Our DFT code, DD-RSH-CAM single point (8 atoms, 5×5×5 k-mesh): 60 s on 16 vCPUs (AMD EPYC).", "Our DFT code, DD-RSH-CAM's screened stand-in single point with band energies (8 atoms, 5×5×5 k-mesh, bands at 2 k-points): 88 s on 16 vCPUs (AMD EPYC).", "Our DFT code, r²SCAN single point (8 atoms, 75 k-points): 5 s on 4 vCPUs (AMD EPYC).", "Our DFT code, HSE06 single point with band energies (8 atoms, 5×5×5 k-mesh, bands at 2 k-points): 59 s on 16 vCPUs (AMD EPYC).", "Our DFT code, r²SCAN single point with band energies (8 atoms, 128 k-points, bands at 4 k-points): 10 s on 4 vCPUs (AMD EPYC).", "Our DFT code, r²SCAN DFPT Γ-point phonons, permittivity and Born charges with their ground state (8 atoms, 128 k-points, 432-point k-mesh for the density and further k-points of its own for the field's response): 75 s on 16 vCPUs (AMD EPYC).", "pydefect, finite-size charge corrections, 10 runs: 2 s each on 4 vCPUs (AMD EPYC), summing to 20 s.", "Our DFT code, DD-RSH-CAM single point of the perfect supercell for the step to the valence-band top (48 atoms, 1 k-point): 18 s on 16 vCPUs (Intel Xeon).", "Our DFT code, DD-RSH-CAM single point with band edges for the step to the valence-band top (8 atoms, 125 k-points): 9 s on 16 vCPUs (Intel Xeon).", "Its runs, timed or not, include those on the perfect crystal, and the semilocal search for the defect's structures."]}}